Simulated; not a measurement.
{"formula": "CsNbF6", "space_group": "R-3", "property": "electric field gradients and quadrupole couplings", "method": {"name": "r²SCAN", "program": "dft", "known_error": "In our tests on 74 crystals, 83 quadrupole couplings of various elements lay typically 10% from the measured ones, and within 25% four times in five, though small ones can be far off."}, "notes": ["The gradients are for atoms at rest. Vzz is the tensor's principal value of largest size. A coupling is the size of eQVzz/h, for the isotope's tabulated quadrupole moment Q (Stone, IAEA, INDC(NDS)-0833, 2021).", "The remaining notes are on the crystal's structure and ground state.", "The gap of a halide in r²SCAN is typically 25 to 35% too narrow, by our tests."], "structure": {"cell": {"a": 7.869, "c": 8.106}, "sites": [["Cs", "3a", 0, 0, 0], ["Nb", "3b", 0, 0, 0.5], ["F", "18f", 0.0502, 0.2162, 0.6381]], "relaxed_in": "r²SCAN", "starting_structure": "a measured one from the Crystallography Open Database"}, "values": {"sites": {"Cs": {"Vzz_1e21_V_per_m2": 5.49, "asymmetry": 0.0, "isotope": "133Cs", "quadrupole_coupling_size_MHz": 0.455, "highest_NQR_line_MHz": 0.098}, "Nb": {"Vzz_1e21_V_per_m2": -1.72, "asymmetry": 0.0, "Vzz_axis": "along c", "isotope": "93Nb", "quadrupole_coupling_size_MHz": 13.3, "highest_NQR_line_MHz": 2.22}, "F": {"Vzz_1e21_V_per_m2": 3.34, "asymmetry": 0.24}}}, "ground_state": {"method": "r²SCAN", "program": "dft", "energy_above_hull_meV_per_atom": 0, "magnetic_order": "none"}, "notes_on_the_results": {"notes": ["By Löwdin's projections, Nb's d orbitals hold 2.67 electrons, and dxy + dx²−y² − (dxz + dyz)/2 − dz² is −0.02, with z along the axis of Vzz. These counts move charge from anions to cations, so they compare only between sites with like neighbours, and to about 0.03 electron. A positive imbalance makes Vzz more positive, but uneven p orbitals, which aren't counted, often outweigh it."]}, "run_times": {"this_property": ["r²SCAN single point with electric field gradients (8 atoms, 275 k-points): 7 s on 4 vCPUs (AMD EPYC).", "r²SCAN single point (8 atoms, 275 k-points): 8 s on 4 vCPUs (AMD EPYC).", "Together these used 60 vCPU-seconds."]}}